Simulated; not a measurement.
{"material": "amorphous SiO₂/largely crystalline HfO₂ with an oxide layer of Ce, at 3.6×10¹⁴ cations/cm²", "family": "thinner and thicker dipole layers between amorphous silica and largely crystalline hafnia", "design": {"dopant": "Ce", "codopant": null, "share": 50, "cations": 4}, "added_cations_1e14_per_cm2": {"Ce": 3.63}, "method": "Learned potentials made this structure. NEP89 quenched the two films, and PET-MAD relaxed them, and then, with every mass set to 25 u, melted the middle of the stack at 5000 K, held it at 3200 K for 4.5 ps, cooled it to 1400 K in 9 ps and then to 100 K, and relaxed it. r²SCAN at 500 eV (PAW, Γ point, dipole correction) then relaxed it for up to 12 steps, towards 0.12 eV/Å. Atoms tagged 0 stayed where the potentials put them, and those tagged 2 moved as one body. The undoped stacks' and crystalline oxides' values were calculated beforehand in the DFT code, with the same PAW files. A threshold shift is the vacuum step of a blank, which is the same stack with a layer of HfO₂, less this stack's. The blank's layer has as many cations as this one. What HSE06 adds to the blank is taken from a blank with eight. No cell was tested for whether bonds still join the silica to the hafnia.", "check_against_measurements": "At this dose the method failed its check. With La, Al and Y, mean shifts from the blank were 0.165 V off, where predicting no shift gives 0.166, though the three came out in the measured order. From the stack with no layer, which wasn't the check's zero, they were 0.05 V off. The measured values were interpolated or scaled from other doses, and the other elements and quantities are unchecked at this one. No measured shift was compared for Ce.", "limits": "There is no silicon channel, gate metal or fixed charge, and the layer was put at the interface by hand. The potentials have no explicit long-range electrostatics. PET-MAD's energies favour large dipoles more than r²SCAN's do, so it probably exaggerates differences between layers. The slab's free faces can set its gap. The melt's height is fixed by an assumed volume for each oxide, which the added thickness mostly repeats.", "note": "This is one small glass. Its step scatters from glass to glass by 0.6 to 1.2 V, depending on the layer, so only the mean of many is a prediction. A state's shares are as the DFT code divides it among the atoms, and another division would give other shares.", "zero_of_the_shifts": "The blank only adds HfO₂ to HfO₂, which should shift nothing, yet its vacuum step lies 0.21 ± 0.05 V from that of the stack with no layer, for an unknown cause. So the zero of these shifts is unsure by about that much, and those from the blank were mostly more negative than the measured ones.", "threshold_shift_of_all_cells_V": {"mean": -0.343, "standard_error": 0.061, "cells": 125, "mean_from_the_stack_with_no_layer": -0.133}, "r2SCAN": {"vacuum_step_hafnia_less_silica_eV": -0.94, "slab_gap_eV": 1.345, "highest_filled_state_shares": {"Si": 0.0, "O": 0.95, "Hf": 0.05, "Ce": 0.0}, "lowest_empty_state_shares": {"Si": 0.0, "O": 0.04, "Hf": 0.0, "Ce": 0.96}, "threshold_shift_V": -0.381, "largest_force_left_eV_per_angstrom": 0.12, "dopants": {"Ce": {"effective_coordination_number": 4.37, "oxygen_bond_angstrom": 2.206, "share_of_its_oxygens_on_Si": 0.5, "share_of_its_oxygens_on_Hf": 0.56}}, "Si_O_Si_bridges": 42, "oxygens_on_one_Si": 12, "O_O_bonds": 0}, "structure_from_the_learned_potentials": {"cell_angstrom": [10.5, 10.5, 28.0], "elements": "Si Si O O O O Si Si O Si Si Si O O Si O O O O O Si Si Si O Si Si O O Si Si O Si O O O O O Si Si O O O O O O O O O O O Si O Si O O O Si O O O Si O O O O O O O O Si Si O O O O O Hf Hf Hf O O O Hf O O O O O Hf O Hf O Hf O O O O Hf O O Hf O Hf Hf Hf O O Hf Hf O Hf O O O O O Hf O O O O O Hf Hf Hf O Hf O Hf O O O O O O Hf O O O O O Hf O Hf O O Ce O Ce Ce O O O Ce O O", "tags": "111011101000100000101010100111110001000011100110010010100101111001100101112111111212122221212121122212221112112222121112212121122211112222221121111111111111", "positions_angstrom": [[0.111, 0.204, 11.046], [8.151, 1.025, 9.142], [1.894, 5.728, 9.494], [2.651, 1.291, 7.165], [1.119, 7.791, 17.438], [8.877, 7.383, 16.932], [6.6, 10.483, 13.385], [8.625, 1.405, 6.056], [8.456, 7.726, 12.616], [2.862, 2.906, 7.096], [1.826, 6.92, 8.449], [10.411, 3.842, 6.006], [7.821, 0.934, 12.979], [6.499, 3.457, 7.329], [7.624, 4.631, 7.373], [4.256, 3.054, 6.174], [7.015, 5.874, 6.549], [8.949, 10.359, 5.633], [6.332, 9.278, 12.257], [7.37, 8.236, 5.508], [1.846, 7.45, 14.572], [3.783, 0.12, 7.203], [3.044, 4.646, 9.749], [3.461, 9.398, 6.172], [7.111, 7.92, 11.736], [7.291, 8.768, 8.714], [8.755, 1.414, 7.699], [8.59, 4.271, 17.132], [1.482, 1.512, 13.234], [7.769, 3.886, 10.236], [2.862, 2.392, 13.017], [5.33, 5.306, 11.505], [2.096, 7.242, 5.303], [6.136, 8.044, 7.824], [7.091, 1.838, 5.57], [8.963, 3.814, 11.317], [9.135, 4.276, 6.919], [0.604, 6.722, 5.79], [6.324, 7.329, 6.36], [3.176, 3.6, 8.554], [10.288, 9.46, 12.033], [0.486, 2.238, 14.301], [7.473, 2.356, 9.736], [7.843, 4.937, 8.937], [9.776, 2.42, 5.424], [7.452, 8.044, 10.153], [1.639, 8.327, 9.197], [1.421, 3.504, 6.589], [3.222, 7.095, 7.625], [6.498, 4.262, 11.186], [3.409, 7.758, 6.147], [8.639, 8.682, 7.755], [9.717, 8.57, 13.299], [4.869, 7.239, 5.638], [3.44, 9.114, 11.074], [10.0, 7.893, 5.525], [8.78, 8.806, 6.106], [1.476, 0.11, 10.17], [7.026, 10.352, 8.962], [5.999, 6.726, 11.942], [2.902, 3.945, 12.511], [4.403, 4.604, 12.678], [2.556, 3.75, 10.964], [5.224, 0.85, 6.978], [3.758, 9.966, 8.664], [2.071, 0.044, 13.455], [4.404, 5.441, 10.17], [0.204, 5.249, 5.169], [0.657, 6.54, 7.407], [2.608, 9.514, 9.756], [5.748, 2.313, 6.457], [9.344, 0.497, 10.096], [2.696, 2.996, 15.539], [0.873, 0.805, 17.169], [7.88, 2.517, 22.825], [6.05, 4.316, 17.153], [4.839, 4.232, 18.734], [2.238, 2.462, 17.519], [5.132, 7.88, 18.692], [5.914, 1.156, 16.963], [6.519, 9.691, 14.799], [2.63, 6.022, 22.819], [10.029, 7.752, 18.676], [10.322, 2.52, 22.768], [0.893, 5.874, 19.166], [7.882, 6.016, 22.82], [2.624, 9.521, 22.823], [10.276, 7.773, 20.811], [9.027, 7.769, 22.398], [1.81, 6.094, 15.502], [6.44, 9.517, 21.298], [5.13, 0.738, 13.429], [9.028, 0.766, 22.4], [0.947, 9.619, 19.147], [7.553, 4.264, 21.008], [6.16, 9.624, 19.168], [6.274, 7.605, 17.075], [3.774, 0.768, 22.398], [5.026, 0.767, 20.813], [7.555, 0.765, 21.012], [2.067, 9.647, 17.285], [5.027, 7.766, 20.811], [3.774, 7.77, 22.395], [3.776, 4.269, 22.4], [9.962, 0.746, 18.634], [3.244, 4.288, 17.563], [1.765, 4.746, 13.267], [1.191, 6.022, 21.292], [7.492, 5.956, 17.536], [0.897, 2.554, 19.142], [6.44, 6.016, 21.297], [7.554, 7.768, 21.01], [5.026, 4.267, 20.815], [10.278, 0.768, 20.812], [8.969, 9.452, 18.54], [10.323, 6.021, 22.765], [0.956, 4.154, 14.973], [3.732, 9.349, 18.399], [0.382, 1.518, 11.994], [2.304, 7.772, 21.004], [2.305, 0.771, 21.006], [3.714, 6.478, 18.518], [6.439, 2.514, 21.298], [7.424, 2.564, 17.346], [1.188, 9.522, 21.293], [8.623, 0.938, 16.937], [4.837, 0.707, 18.596], [10.318, 9.522, 22.767], [1.191, 2.52, 21.295], [2.629, 2.521, 22.824], [6.208, 2.553, 19.111], [8.854, 2.482, 18.917], [6.193, 5.986, 19.18], [3.698, 2.374, 18.965], [5.065, 9.517, 22.766], [9.027, 4.266, 22.395], [5.071, 2.517, 22.772], [5.073, 6.021, 22.771], [7.876, 9.517, 22.831], [2.305, 4.27, 21.008], [3.406, 0.834, 16.937], [9.957, 4.191, 18.711], [10.277, 4.266, 20.81], [2.081, 5.949, 17.562], [0.419, 7.595, 13.812], [9.204, 9.342, 14.616], [4.821, 2.204, 15.179], [9.538, 4.37, 14.416], [7.909, 9.372, 16.401], [8.811, 2.852, 13.285], [6.79, 2.713, 15.056], [0.776, 4.189, 17.081], [2.375, 8.745, 15.452], [3.767, 9.294, 13.12], [3.034, 7.379, 13.455], [8.876, 5.993, 19.03]]}, "structure_after_r2SCAN": {"cell_angstrom": [10.5, 10.5, 28.0], "elements": "Si Si O O O O Si Si O Si Si Si O O Si O O O O O Si Si Si O Si Si O O Si Si O Si O O O O O Si Si O O O O O O O O O O O Si O Si O O O Si O O O Si O O O O O O O O Si Si O O O O O Hf Hf Hf O O O Hf O O O O O Hf O Hf O Hf O O O O Hf O O Hf O Hf Hf Hf O O Hf Hf O Hf O O O O O Hf O O O O O Hf Hf Hf O Hf O Hf O O O O O O Hf O O O O O Hf O Hf O O Ce O Ce Ce O O O Ce O O", "tags": "111011101000100000101010100111110001000011100110010010100101111001100101112111111212122221212121122212221112112222121112212121122211112222221121111111111111", "positions_angstrom": [[0.123, 0.237, 11.022], [8.146, 1.032, 9.141], [1.91, 5.732, 9.497], [2.651, 1.291, 7.165], [1.181, 7.923, 17.415], [8.958, 7.526, 16.897], [6.605, 10.54, 13.334], [8.625, 1.405, 6.056], [8.46, 7.765, 12.628], [2.862, 2.906, 7.096], [1.826, 6.92, 8.449], [10.411, 3.842, 6.006], [7.826, 0.972, 12.894], [6.499, 3.457, 7.329], [7.624, 4.631, 7.373], [4.256, 3.054, 6.174], [7.015, 5.874, 6.549], [8.949, 10.359, 5.633], [6.327, 9.289, 12.255], [7.37, 8.236, 5.508], [1.866, 7.531, 14.554], [3.783, 0.12, 7.203], [3.06, 4.65, 9.746], [3.461, 9.398, 6.172], [7.116, 7.935, 11.738], [7.291, 8.768, 8.714], [8.755, 1.414, 7.699], [8.667, 4.417, 17.108], [1.485, 1.54, 13.238], [7.784, 3.887, 10.229], [2.872, 2.407, 13.019], [5.353, 5.311, 11.501], [2.096, 7.242, 5.303], [6.136, 8.044, 7.824], [7.091, 1.838, 5.57], [8.99, 3.822, 11.296], [9.135, 4.276, 6.919], [0.604, 6.722, 5.79], [6.324, 7.329, 6.36], [3.176, 3.6, 8.554], [10.307, 9.472, 11.98], [0.515, 2.296, 14.306], [7.468, 2.363, 9.735], [7.843, 4.937, 8.937], [9.776, 2.42, 5.424], [7.456, 8.051, 10.157], [1.639, 8.331, 9.195], [1.421, 3.504, 6.589], [3.222, 7.095, 7.625], [6.524, 4.268, 11.19], [3.409, 7.758, 6.147], [8.639, 8.682, 7.755], [9.732, 8.631, 13.266], [4.869, 7.239, 5.638], [3.429, 9.132, 11.072], [10.0, 7.893, 5.525], [8.78, 8.806, 6.106], [1.484, 0.136, 10.142], [7.026, 10.352, 8.962], [6.025, 6.726, 11.956], [2.928, 3.956, 12.503], [4.433, 4.602, 12.673], [2.58, 3.75, 10.962], [5.224, 0.85, 6.978], [3.758, 9.966, 8.664], [2.063, 0.073, 13.466], [4.423, 5.442, 10.171], [0.204, 5.249, 5.169], [0.657, 6.54, 7.407], [2.604, 9.522, 9.747], [5.748, 2.313, 6.457], [9.35, 0.52, 10.085], [2.775, 3.116, 15.514], [0.946, 0.932, 17.146], [7.941, 2.67, 22.8], [6.125, 4.453, 17.118], [4.918, 4.385, 18.699], [2.314, 2.593, 17.51], [5.209, 8.027, 18.674], [5.968, 1.336, 16.935], [6.516, 9.832, 14.788], [2.691, 6.174, 22.793], [10.098, 7.891, 18.651], [10.382, 2.673, 22.743], [0.962, 6.013, 19.133], [7.943, 6.168, 22.795], [2.684, 9.674, 22.797], [10.336, 7.925, 20.786], [9.087, 7.922, 22.372], [1.824, 6.178, 15.477], [6.5, 9.67, 21.272], [5.137, 0.81, 13.344], [9.088, 0.919, 22.375], [1.021, 9.762, 19.112], [7.613, 4.416, 20.983], [6.23, 9.781, 19.132], [6.366, 7.77, 17.056], [3.834, 0.921, 22.373], [5.086, 0.92, 20.788], [7.616, 0.917, 20.986], [2.134, 9.771, 17.262], [5.087, 7.919, 20.786], [3.834, 7.923, 22.37], [3.837, 4.422, 22.374], [10.036, 0.887, 18.611], [3.306, 4.422, 17.559], [1.807, 4.79, 13.248], [1.251, 6.175, 21.266], [7.571, 6.105, 17.51], [0.966, 2.699, 19.116], [6.501, 6.169, 21.271], [7.614, 7.921, 20.984], [5.086, 4.42, 20.79], [10.338, 0.921, 20.787], [9.047, 9.594, 18.503], [10.383, 6.174, 22.74], [0.993, 4.23, 14.955], [3.807, 9.488, 18.362], [0.394, 1.537, 11.99], [2.364, 7.925, 20.978], [2.366, 0.924, 20.981], [3.791, 6.642, 18.434], [6.5, 2.667, 21.273], [7.503, 2.712, 17.342], [1.248, 9.674, 21.267], [8.686, 1.082, 16.911], [4.911, 0.844, 18.574], [10.378, 9.674, 22.742], [1.251, 2.673, 21.269], [2.689, 2.674, 22.798], [6.284, 2.706, 19.086], [8.922, 2.627, 18.895], [6.261, 6.135, 19.144], [3.776, 2.504, 18.929], [5.125, 9.67, 22.74], [9.088, 4.418, 22.37], [5.131, 2.67, 22.746], [5.133, 6.174, 22.746], [7.936, 9.67, 22.805], [2.365, 4.423, 20.983], [3.479, 0.958, 16.894], [10.028, 4.333, 18.694], [10.337, 4.419, 20.784], [2.144, 6.078, 17.533], [0.434, 7.668, 13.808], [9.229, 9.464, 14.546], [4.87, 2.249, 15.138], [9.583, 4.427, 14.362], [7.978, 9.501, 16.373], [8.827, 2.889, 13.274], [6.841, 2.811, 14.972], [0.841, 4.301, 17.052], [2.437, 8.819, 15.42], [3.785, 9.339, 13.108], [3.043, 7.426, 13.429], [8.937, 6.141, 19.006]]}, "run_times": ["melt and quench of 2 cells with the learned potential PET-MAD, 64 runs (156 atoms): 2,606 to 5,207 s each on 4 vCPUs (AMD EPYC, Intel Xeon).", "r²SCAN relaxation, 128 runs (156 atoms): 310 to 4,120 s each on 16 vCPUs (AMD EPYC, Intel Xeon).", "HSE06 single point, 4 runs (156 atoms): 414 to 1,351 s each on 16 vCPUs (AMD EPYC)."]}